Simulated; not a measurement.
{"formula": "TaOBrCl2", "space_group": "C2/m", "property": "relaxed structure and formation energy", "method": {"name": "r²SCAN+rVV10", "program": "dft", "known_error": "On crystals of molecules or chains in our tests, it missed measured formation enthalpies by 0.07 eV per atom and volumes by 3% on average. Its competing phases and elements may have used any of our builds. Put on one zero, their energies agreed within 0.13 meV per atom in nine of ten, but about one magnetic run in fifty ended in another state."}, "notes": ["The values with spin–orbit coupling rest on a further run, with no atom moved. All the others leave it out.", "The hull is built from a list of measured and predicted phases of these elements, in the same method. Most of those were relaxed by a learned potential and then loosely by DFT, which in a few left the potential's cell as it was.", "In our tests the cohesive energies of 22 transition metals missed by 0.4 eV per atom on average, and a compound carries its elements' errors in proportion.", "A label such as Cl1 counts that element's sites, in the structure's order.", "The formation energy is relative to bcc Ta, O₂ molecules, solid Br₂ and Cl₂ molecules.", "Our list of phases has no other structure of this formula, so none was compared.", "The gap of a halide in r²SCAN+rVV10 is typically 25 to 35% too narrow, by our tests."], "structure": {"cell": {"a": 12.675, "b": 3.799, "c": 10.982, "beta": 116.68}, "sites": [["Ta", "4i", 0.1173, 0, 0.1906], ["O", "4i", 0.3974, 0, 0.8299], ["Br", "4i", 0.0976, 0, 0.4004], ["Cl", "4i", 0.106, 0, 0.9529], ["Cl", "4i", 0.3176, 0, 0.2779]], "relaxed_in": "r²SCAN+rVV10", "before_relaxation": {"source": "a calculated one from the Open Quantum Materials Database", "space_group": "C2/m", "cell": {"a": 13.525, "b": 3.846, "c": 11.73, "beta": 120.19}, "sites": [["Ta", "4i", 0.1206, 0, 0.1875], ["O", "4i", 0.3919, 0, 0.8298], ["Br", "4i", 0.1022, 0, 0.3846], ["Cl", "4i", 0.0987, 0, 0.9586], ["Cl", "4i", 0.3153, 0, 0.2816]]}}, "values": {"formation_energy_eV_per_atom": -1.94, "energy_above_hull_meV_per_atom": 0, "cohesive_energy_eV_per_atom": 5.0, "band_gap_eV": 3.04, "gap_is_direct": false, "least_direct_gap_eV": 3.13, "density_g_per_cm3": 4.89, "volume_Å3_per_atom": 23.63, "magnetic_order": "none", "formation_energy_with_spin_orbit_eV_per_atom": -1.937, "band_gap_with_spin_orbit_eV": 2.96, "least_direct_gap_with_spin_orbit_eV": 3.0, "dimensions_of_bonding": 1, "is_polar": false, "nearest_neighbours_Å": {"Ta–O": 1.91, "Ta–Cl": 2.28, "Ta–Br": 2.43}, "neighbours": {"Ta": "2 O at 1.91 Å (167° apart), 3 Cl (1 at 2.28 and 2 at 2.55 Å) and 1 Br at 2.43 Å [TaO₂Cl₃Br octahedron, uneven bonds, angles 80 to 100°]", "O": "2 Ta at 1.91 Å (167° apart)", "Br": "1 Ta at 2.43 Å", "Cl1": "2 Ta at 2.55 Å (100° apart)", "Cl2": "1 Ta at 2.28 Å"}, "shortest_distances_of_other_pairs_Å": {"Ta–Ta": 3.8}, "lowest_mixture_of_other_formulas": [{"formula": "TaOCl3", "space_group": "P4_2/mnm", "share_of_atoms": 0.5, "formation_energy_eV_per_atom": -2.084, "structure_is_from": "the Materials Project"}, {"formula": "TaOBr2Cl", "space_group": "C2/m", "share_of_atoms": 0.5, "formation_energy_eV_per_atom": -1.794, "structure_is_from": "OQMD"}], "energy_above_that_mixture_meV_per_atom": -1}, "notes_on_the_results": {"notes": ["DFT reaches this structure both by itself and after a learned potential has taken the relaxation's first steps. No distortion of lower symmetry was looked for, except any that an order of spins or orbitals brings, so the crystal may be unstable against one.", "Through its 2 O, 1 Br and 3 Cl, Ta shares an edge with 1 Ta, and corners with 2 Ta (Ta–O–Ta 167°).", "The strongest bonds, judged by their lengths, form chains, and the shortest contact between those is Cl–Cl at 3.63 Å.", "No moments survive from a start with parallel spins.", "The band gap is indirect, from the zone-boundary point k = (1, 0, 0) to Γ. The least direct gap lies at Γ. Here k is in the reciprocal axes of the conventional cell."]}, "run_times": {"relaxation_and_ground_state": ["The learned potential PET-MAD, first guess at the structure, which DFT may not use (10 atoms): 12 s on 4 vCPUs (AMD EPYC).", "r²SCAN+rVV10 single point, 3 runs (10 atoms, 36 k-points): from 6 s to 17 s (spin-polarised) on 4 vCPUs (Intel Xeon), summing to 31 s.", "r²SCAN+rVV10 relaxation, 2 runs (10 atoms): 6 s (180 k-points, 2 steps) and 11 s (36 k-points, 9 steps) on 16 vCPUs.", "r²SCAN+rVV10 relaxation, 2 runs (10 atoms): 9 s (36 k-points, 4 steps) and 14 s (30 k-points, 7 steps) on 4 vCPUs (Intel Xeon).", "r²SCAN+rVV10 single point with band energies (10 atoms, 36 k-points, bands at 98 k-points): 7 s on 16 vCPUs (Intel Xeon).", "r²SCAN+rVV10 single point with band energies (10 atoms, 36 k-points, bands at 29 k-points): 8 s on 4 vCPUs (Intel Xeon).", "r²SCAN+rVV10+SOC single point with band energies (10 atoms, 36 k-points, bands at 12 k-points): 7 s on 16 vCPUs (Intel Xeon).", "Together these used 13 vCPU-minutes."]}}